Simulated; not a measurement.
{"formula": "Cs2LiScI6", "space_group": "P-3m1", "property": "relaxed structure and formation energy", "method": {"name": "r²SCAN+rVV10", "program": "our DFT code", "known_error": "On compounds with a large volume per atom in our tests, it missed measured formation enthalpies by 0.06 eV per atom and volumes by 1.7% on average. Its competing phases and elements may have used any of our builds. Put on one zero, their energies agreed within 0.13 meV per atom in nine of ten, but about one magnetic run in fifty ended in another state."}, "notes": ["A learned potential took the relaxation's first steps, and DFT finished it. No distortion of lower symmetry was looked for, except any that an order of spins or orbitals brings, so the crystal may be unstable against one.", "The values with spin–orbit coupling rest on a further run, with no atom moved. All the others leave it out. In our tests on six compounds, our DFT code and VASP differed by 0.01 eV per atom on average in the coupling's effect on the formation energy.", "The hull is built from a list of measured and predicted phases of these elements, in the same method. Most of those were relaxed by a learned potential and then loosely by DFT, which in a few left the potential's cell as it was.", "In our tests the cohesive energies of 22 transition metals missed by 0.4 eV per atom on average, and a compound carries its elements' errors in proportion.", "The formation energy is relative to bcc Cs, bcc Li, hcp Sc (ferromagnetic in r²SCAN+rVV10, unlike the real metal; the moments lower that metal by about 40 meV per Sc atom) and solid I₂.", "The gap of a halide in r²SCAN+rVV10 is typically 25 to 35% too narrow, by our tests."], "structure": {"cell": {"a": 8.154, "c": 6.892}, "sites": [["Cs", "2d", "1/3", "2/3", 0.2553], ["Li", "1a", 0, 0, 0], ["Sc", "1b", 0, 0, 0.5], ["I", "6i", 0.166, 0.834, 0.7437]], "relaxed_in": "r²SCAN+rVV10", "before_relaxation": {"source": "a calculated one from the Materials Cloud three-dimensional crystals database, as copied in the data set Massive Atomic Diversity", "space_group": "P-3m1", "cell": {"a": 8.089, "c": 6.865}, "sites": [["Cs", "2d", "1/3", "2/3", 0.2648], ["Li", "1a", 0, 0, 0], ["Sc", "1b", 0, 0, 0.5], ["I", "6i", 0.1658, 0.8342, 0.7439]]}}, "values": {"formation_energy_eV_per_atom": -1.612, "energy_above_hull_meV_per_atom": 0, "cohesive_energy_eV_per_atom": 3.22, "band_gap_eV": 2.48, "gap_is_direct": true, "least_direct_gap_eV": 2.48, "density_g_per_cm3": 4.52, "volume_Å3_per_atom": 39.69, "magnetic_order": "none", "formation_energy_with_spin_orbit_eV_per_atom": -1.597, "band_gap_with_spin_orbit_eV": 2.39, "least_direct_gap_with_spin_orbit_eV": 2.39, "dimensions_of_bonding": 3, "is_polar": false, "nearest_neighbours_Å": {"Sc–I": 2.88, "Li–I": 2.94, "Cs–I": 4.08}, "neighbours": {"Cs": "12 I (6 at 4.08, 3 at 4.11 and 3 at 4.24 Å) [CsI₁₂ anticuboctahedron]", "Li": "6 I at 2.94 Å [LiI₆ octahedron]", "Sc": "6 I at 2.88 Å [ScI₆ octahedron]", "I": "1 Sc at 2.88 Å, 1 Li at 2.94 Å and 4 Cs (2 at 4.08, 1 at 4.11 and 1 at 4.24 Å)"}, "shortest_distances_of_other_pairs_Å": {"Li–Sc": 3.45}, "lowest_mixture_of_other_formulas": [{"formula": "Cs3Sc2I9", "space_group": "P6_3/mmc", "share_of_atoms": 0.467, "formation_energy_eV_per_atom": -1.636, "structure_is_from": "the Materials Project"}, {"formula": "Cs3ScI6", "space_group": "P4_2/m", "share_of_atoms": 0.333, "formation_energy_eV_per_atom": -1.688, "structure_is_by_analogy": true}, {"formula": "LiI", "space_group": "Fm-3m", "share_of_atoms": 0.2, "formation_energy_eV_per_atom": -1.365, "structure_is_from": "the Materials Project"}], "energy_above_that_mixture_meV_per_atom": -13}, "notes_on_the_results": {"notes": ["Through its 6 I, Li shares faces with 2 Sc. Through its 6 I, Sc shares faces with 2 Li. That count leaves out Cs.", "Another structure of this formula, one from Alexandria in space group R-3m, lies 11 meV per atom above the crystal.", "The relaxed crystal is itself among the listed phases, one from our own calculations.", "No moments survive from a start with parallel spins.", "The band gap is direct, at Γ."]}, "run_times": {"relaxation_and_ground_state": ["Our DFT code, r²SCAN+rVV10 single point, 2 runs (10 atoms): 9 s (18 k-points) and 18 s (36 k-points, spin-polarised) on 4 vCPUs (AMD EPYC).", "Our DFT code, r²SCAN+rVV10 relaxation (10 atoms, 36 k-points, 6 steps): 17 s on 4 vCPUs (AMD EPYC).", "Our DFT code, r²SCAN+rVV10 relaxation (10 atoms, 150 k-points, 2 steps): 9 s on 16 vCPUs (AMD EPYC).", "Our DFT code, r²SCAN+rVV10 single point with band energies (10 atoms, 36 k-points, bands at 50 k-points): 10 s on 16 vCPUs (AMD EPYC).", "Our DFT code, r²SCAN+rVV10 single point with band energies (10 atoms, 36 k-points, bands at 4 k-points): 12 s on 4 vCPUs (AMD EPYC).", "Our DFT code, r²SCAN+rVV10+SOC single point with band energies (10 atoms, 18 k-points, bands at 9 k-points): 11 s on 16 vCPUs (AMD EPYC).", "Together these used 12 vCPU-minutes."]}}